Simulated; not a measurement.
{"formula": "Ca5Zr3F22", "space_group": "P2_12_12", "property": "large polarons", "method": {"name": "r²SCAN, by Fröhlich's model and Feynman's solution of it, from the band masses, the Born charges and the vibrations at Γ", "program": "dft", "known_error": "In our tests on six simple semiconductors and halides, the electrons' coupling lay within 20% of the value that follows from measurements in five (listed by Devreese, arXiv:cond-mat/0004497) and was half of it in CuCl (whose measured phonon we took from memory), and holes, edges of d or f bands and compounds of Pb, Bi or Po weren't tested."}, "notes": ["Masses are in electron masses, at the polar phonons' energy from each band edge, and α is the Fröhlich coupling. The model leaves out short-range forces, which can trap a carrier whatever its α.", "Here k is in the reciprocal vectors of the cell that is given.", "The remaining notes are on the crystal's structure and ground state.", "The gap of a halide in r²SCAN is typically 25 to 35% too narrow, by our tests."], "caution": "Some of these results are doubtful; see the notes after them.", "structure": {"cell": {"a": 7.387, "b": 9.993, "c": 9.893}, "sites": [["Ca", "2a", 0, 0, 0.0183], ["Ca", "2a", 0, 0, 0.4621], ["Ca", "2b", 0, 0.5, 0.9409], ["Ca", "4c", 0.2366, 0.2885, 0.2475], ["Zr", "2b", 0, 0.5, 0.5392], ["Zr", "4c", 0.2475, 0.2123, 0.7772], ["F", "4c", 0.0037, 0.1971, 0.8788], ["F", "4c", 0.0167, 0.6552, 0.1204], ["F", "4c", 0.0574, 0.8506, 0.2904], ["F", "4c", 0.0647, 0.1528, 0.6291], ["F", "4c", 0.0818, 0.6165, 0.3709], ["F", "4c", 0.0887, 0.3905, 0.7139], ["F", "4c", 0.2166, 0.0093, 0.8296], ["F", "4c", 0.2215, 0.6111, 0.605], ["F", "4c", 0.2254, 0.3939, 0.4684], ["F", "4c", 0.2385, 0.1127, 0.1053], ["F", "4c", 0.2409, 0.8515, 0.0671]], "relaxed_in": "r²SCAN", "starting_structure": "a measured one from the Crystallography Open Database"}, "values": {"electron_frohlich_coupling": null, "electron_polaron_binding_meV": null, "electron_polaron_mass_m_e": null, "hole_frohlich_coupling": 17.0, "hole_polaron_binding_meV": null, "hole_polaron_mass_m_e": null, "mean_longitudinal_polar_phonon_meV": 54}, "ground_state": {"method": "r²SCAN", "program": "dft", "energy_above_hull_meV_per_atom": 0, "magnetic_order": "none"}, "notes_on_the_results": {"notes": ["ε∞ is 2.47 and ε₀ is 11.1, and 1/ε∞ − 1/ε₀, as a mean over directions, is 0.315. The longitudinal polar modes that screen most lie between 29 and 74 meV.", "Electrons, at the zone-boundary point k = (0, 0, 0.5): their bands are flat in some direction, so they have no mass, and the model doesn't apply.", "Holes, at the zone-boundary point k = (0, 0, 0.5): the conductivity mass is 7.4, and α uses ⟨√m⟩² = 11. Summed over the polar modes, α is 17.04, and with a mean phonon of 53 meV the length √(ħ/2mω) is 2.6 Å. The polaron is bound by 1800 meV, and its mass is 32000. With the band's anisotropy, the coupling is taken to add to the polaron's mass as α = 22.16 would in a round band. By direction and band, the masses run from about 3.4 to 63 or more, so one mass stands for them only roughly. The polaron's binding and mass count as no value, since so strongly coupled a carrier may well trap itself and hop, which a large polaron's model doesn't describe."]}, "run_times": {"this_property": ["r²SCAN DFPT Γ-point phonons, permittivity and Born charges with their ground state (60 atoms, 3×3×3 k-mesh, further k-points of its own for the field's response): 12 min on 16 vCPUs (Intel Xeon).", "r²SCAN single point with band energies (60 atoms, 3×3×3 k-mesh, bands at 56 k-points): 1.8 min on 16 vCPUs (Intel Xeon).", "Together these used 3.6 vCPU-hours."]}}